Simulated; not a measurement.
{"material": "I4/mcm Fe₂B(101) on P6/mmm LaCu₂(10-11)", "family": "joints between two conductors", "design": {"substrate": "LaCu2", "film": "Fe2B", "fit": 1}, "method": "One abrupt interface between two stoichiometric slabs in vacuum, at 0 K, with the film strained to the substrate. Indices are on the axes of each space group's standard setting. Each crystal was relaxed beforehand in r²SCAN+rVV10 in VASP. The learned potential PET-MAD ranked its faces and endings, and with D3 chose the arrangement, and but for magnetic metals and some other magnets set the film's thinning and inner displacements and each slab's far face, which DFT holds as they are. r²SCAN+rVV10 in our DFT code (PAW, 480 eV, dipole correction) relaxed up to 6 Å on each side of the interface, and the same atoms of each slab alone, for up to three pairs of endings. The values are those of the pair with the highest work of separation less the cost of its two cuts, which is the potential's less what the bare slabs gain in DFT.", "check_against_measurements": {"summary": "The works were compared with published values for 30 pairs. The 6 pairs of solid elements, whose values rest on estimated surface energies, were 0.27 J/m² off (root mean square), but the 24 of a metal on a carbide, nitride or boride, mostly measured as liquid drops and then raised by 28% (the median by which the solid metals' calculated surface energies exceed their liquids' measured surface tensions), were 1.3 J/m² too high on average, and their differences hardly beat predicting none (1.15 against 1.26 J/m²). The work functions of 41 faces, nearly all of elements, were 0.31 eV off, and 0.11 eV too low on average. Works between other compounds, and the distance, are unchecked. About a fifth of the library was added after this comparison: most of its magnets, ordered alloys and semimetals, every crystal of over 24 atoms, and those with Pr, Nd or a noble gas.", "properties": {"work of separation": {"bar": "missed, with an error in a change of 1.18 J/m², against a bar of 0.45 and 1.44 for predicting no change", "least_change_taken_as_resolved": "1.45 J/m²"}, "contact potential": {"bar": "missed, with an error in a change of 0.41 eV, against a bar of 0.30 and 0.82 for predicting no change", "least_change_taken_as_resolved": "0.45 eV"}}}, "warnings": ["Nothing tests how far the two crystals would react in time, or whether this interface could be grown. Other faces, endings or oxygen contents can give very different values."], "substrate": {"formula": "LaCu2", "space_group": "P6/mmm", "lattice_lengths_A": [4.283, 4.283, 3.848], "face": "(10-11)", "cells_in_the_ending": 1, "outer_planes_before_relaxing": "Cu, La at 0.4 Å, Cu at 0.9 Å, Cu at 2.7 Å", "on_the_relaxed_bare_face": "each element's outermost atom lies at a depth of 0.0 Å for Cu and 0.1 Å for La", "bare_work_function_eV": 3.12}, "film": {"formula": "Fe2B", "space_group": "I4/mcm", "lattice_lengths_A": [5.081, 5.081, 4.226], "face": "(101)", "cells_in_the_ending": 1, "outer_planes_before_relaxing": "FeB, Fe at 0.5 Å, FeB at 1.8 Å, Fe at 2.2 Å", "on_the_relaxed_bare_face": "each element's outermost atom lies at a depth of 0.0 Å for Fe and 0.4 Å for B", "note": "The lattice lengths are the unstrained crystal's, and the bare levels the strained film's.", "bare_work_function_eV": 4.22}, "fit": "4 cells of Fe₂B(101) on 3 of LaCu₂(10-11), with [1-1-1] along [1-10-1], in 68.7 Å² and 129 atoms; the film is strained by +4.5% and −2.1% in the plane and −1.3% along its normal", "values": {"work_of_separation_J_per_m2": 2.79, "shortest_distance_across_A": 2.12, "contact_potential_eV": 1.1}, "standard_errors": {}, "definitions": {"work_of_separation_J_per_m2": "The energy to part the interface into two relaxed slabs, with the film still strained.", "shortest_distance_across_A": "The shortest distance between an atom of the substrate and one of the film.", "contact_potential_eV": "The film's work function less the substrate's, on the bare faces that join."}, "search": ["the learned potential PET-MAD, with D3's dispersion, relaxed 32 placings, and has a work of separation of 3.36 J/m² for this one", "LaCu₂ ends, before relaxing and in one cell of its face, in Cu, La at 0.4 Å, Cu at 0.9 Å, Cu at 2.7 Å", "Fe₂B ends, before relaxing and in one cell of its face, in FeB, Fe at 0.5 Å, FeB at 1.8 Å, Fe at 2.2 Å", "the potential has no spin, and was given Cr in place of Fe", "in the search, ferromagnetic Fe₂B kept its bulk's structure throughout"], "other_endings": [], "bonding": "shortest distance across 2.12 Å (B–Cu, the film's atom first); contacts within 1.17 times their covalent radii and 0.7 Å of both atoms' shortest: B–Cu 5.8 per nm² at 2.12–2.37 Å, Fe–Cu 27.7 per nm² at 2.29–2.83 Å, Fe–La 7.3 per nm² at 2.56–3.08 Å, B–La 4.4 per nm² at 2.93–3.24 Å", "structure": {"cell_A": [[6.425, 5.345, 0.0], [-6.425, 5.345, 0.0], [0.0, 0.0, 35.84]], "symbols": "Cu La Cu Cu La Cu Cu La Cu Cu La Cu Cu La Cu Cu La Cu Cu La Cu Cu La Cu Cu La Cu Cu La Cu Cu La Cu Cu La Cu Cu La Cu Cu La Cu Cu La Cu Fe B Fe Fe B Fe Fe B Fe Fe B Fe Fe B Fe Fe B Fe Fe B Fe Fe B Fe Fe B Fe Fe B Fe Fe B Fe Fe B Fe Fe B Fe Fe B Fe Fe B Fe Fe B Fe Fe B Fe Fe B Fe Fe B Fe Fe B Fe Fe B Fe Fe B Fe Fe B Fe Fe B Fe Fe B Fe Fe B Fe Fe B Fe Fe B Fe", "substrate_atoms": 45, "positions_from_the_learned_potential_A": [[-0.01, 7.65, 6.57], [2.14, 5.48, 6.69], [2.13, 8.6, 7.19], [-4.28, 5.21, 8.77], [-0.0, 8.28, 9.4], [2.14, 6.07, 9.7], [2.14, 7.78, 11.53], [0.0, 5.54, 11.97], [0.0, 8.64, 12.42], [0.08, 10.47, 14.12], [2.21, 8.22, 14.67], [-0.04, 6.21, 14.94], [-0.19, 7.71, 17.36], [-1.87, 4.94, 17.1], [2.41, 7.92, 18.05], [2.13, 2.3, 6.57], [-2.15, 5.48, 6.69], [-2.15, 8.6, 7.19], [4.28, 5.21, 8.77], [2.14, 2.94, 9.4], [-2.14, 6.07, 9.7], [-2.14, 7.78, 11.53], [-4.28, 5.54, 11.97], [2.14, 3.3, 12.42], [2.16, 5.22, 14.02], [-2.13, 8.29, 14.76], [-4.18, 6.17, 15.02], [-3.68, 7.4, 17.23], [-5.89, 5.29, 17.07], [4.21, 3.9, 18.01], [-2.15, 2.3, 6.57], [-0.01, 0.13, 6.69], [-0.01, 3.25, 7.19], [0.0, 5.21, 8.77], [-2.14, 2.94, 9.4], [0.0, 0.73, 9.7], [-0.0, 2.44, 11.53], [4.28, 5.54, 11.97], [-2.14, 3.3, 12.42], [-2.13, 5.17, 14.08], [-0.07, 2.82, 14.39], [4.35, 5.94, 15.12], [4.54, 6.89, 17.4], [1.82, 5.23, 16.86], [0.47, 2.75, 17.02], [-4.67, 6.76, 29.27], [0.47, 3.2, 29.01], [-0.82, 1.43, 28.74], [-5.95, 5.0, 27.67], [0.8, 4.57, 27.4], [1.12, 2.35, 27.14], [-0.8, 1.47, 26.07], [-0.48, 9.94, 25.8], [-0.16, 4.16, 25.54], [1.13, 2.39, 24.46], [-0.15, 0.62, 24.2], [-1.43, 2.4, 23.93], [-0.15, 4.2, 22.86], [0.18, 1.98, 22.59], [5.32, 5.55, 22.33], [-1.42, 2.45, 21.26], [0.51, 3.35, 20.99], [0.83, 1.13, 20.73], [5.33, 5.6, 19.65], [0.83, 4.71, 19.39], [-0.45, 2.94, 19.12], [-3.07, 2.75, 29.27], [-4.35, 4.54, 29.01], [0.79, 8.11, 28.74], [2.08, 6.34, 27.67], [-4.02, 5.9, 27.4], [-3.7, 3.68, 27.14], [0.8, 8.15, 26.07], [1.13, 5.93, 25.8], [-4.98, 5.49, 25.54], [-3.68, 3.73, 24.46], [1.46, 7.3, 24.2], [0.17, 9.09, 23.93], [-4.97, 5.54, 22.86], [1.78, 8.66, 22.59], [0.5, 6.89, 22.33], [0.18, 9.13, 21.26], [-4.31, 4.68, 20.99], [2.44, 7.81, 20.73], [0.51, 6.94, 19.65], [-3.98, 6.05, 19.39], [1.16, 9.62, 19.12], [-1.46, 9.43, 29.27], [3.68, 5.87, 29.01], [2.4, 4.1, 28.74], [-2.74, 7.68, 27.67], [4.01, 7.24, 27.4], [4.34, 5.02, 27.14], [2.41, 4.14, 26.07], [-3.69, 7.27, 25.8], [3.05, 6.83, 25.54], [4.35, 5.06, 24.46], [3.06, 3.29, 24.2], [1.78, 5.08, 23.93], [3.07, 6.88, 22.86], [3.39, 4.66, 22.59], [2.1, 2.88, 22.33], [1.79, 5.12, 21.26], [3.72, 6.02, 20.99], [4.04, 3.8, 20.73], [2.12, 2.93, 19.65], [-2.38, 2.04, 19.39], [2.76, 5.61, 19.12], [0.15, 5.42, 29.27], [-1.14, 7.21, 29.01], [-2.42, 5.43, 28.74], [-1.13, 3.67, 27.67], [-0.81, 8.57, 27.4], [-0.48, 6.35, 27.14], [-2.41, 5.48, 26.07], [-2.09, 3.26, 25.8], [-1.76, 8.17, 25.54], [-0.47, 6.4, 24.46], [-1.76, 4.63, 24.2], [-3.04, 6.41, 23.93], [-1.75, 8.21, 22.86], [-1.43, 5.99, 22.59], [-2.71, 4.22, 22.33], [-3.03, 6.46, 21.26], [-1.1, 7.36, 20.99], [-0.78, 5.14, 20.73], [-2.7, 4.26, 19.65], [-0.77, 8.72, 19.39], [-2.06, 6.95, 19.12]], "relaxed_positions_A": [[-0.01, 7.65, 6.57], [2.14, 5.48, 6.69], [2.13, 8.6, 7.19], [-4.28, 5.21, 8.77], [-0.0, 8.28, 9.4], [2.14, 6.07, 9.7], [2.14, 7.78, 11.53], [0.0, 5.54, 11.97], [0.0, 8.64, 12.42], [0.09, 10.47, 14.09], [2.2, 8.19, 14.7], [-0.06, 6.17, 14.98], [-0.21, 7.65, 17.34], [-1.87, 4.9, 17.16], [2.38, 7.93, 18.1], [2.13, 2.3, 6.57], [-2.15, 5.48, 6.69], [-2.15, 8.6, 7.19], [4.28, 5.21, 8.77], [2.14, 2.94, 9.4], [-2.14, 6.07, 9.7], [-2.14, 7.78, 11.53], [-4.28, 5.54, 11.97], [2.14, 3.3, 12.42], [2.15, 5.21, 14.0], [-2.12, 8.27, 14.73], [-4.15, 6.11, 15.04], [-3.62, 7.37, 17.19], [-5.95, 5.24, 17.02], [4.24, 3.92, 18.04], [-2.15, 2.3, 6.57], [-0.01, 0.13, 6.69], [-0.01, 3.25, 7.19], [0.0, 5.21, 8.77], [-2.14, 2.94, 9.4], [0.0, 0.73, 9.7], [0.0, 2.44, 11.53], [4.28, 5.54, 11.97], [-2.14, 3.3, 12.42], [-2.13, 5.12, 14.12], [-0.05, 2.8, 14.45], [4.35, 5.93, 15.15], [4.51, 6.91, 17.44], [1.88, 5.24, 16.83], [0.55, 2.73, 17.19], [-4.67, 6.76, 29.31], [0.48, 3.2, 29.04], [-0.81, 1.43, 28.77], [-5.94, 5.01, 27.7], [0.81, 4.57, 27.44], [1.13, 2.35, 27.17], [-0.8, 1.47, 26.1], [-0.47, 9.94, 25.83], [-0.15, 4.16, 25.57], [1.14, 2.39, 24.5], [-0.14, 0.62, 24.23], [-1.43, 2.43, 23.97], [-0.13, 4.18, 22.86], [0.18, 1.93, 22.64], [5.31, 5.56, 22.33], [-1.4, 2.48, 21.32], [0.55, 3.42, 20.94], [0.84, 1.19, 20.68], [5.32, 5.61, 19.65], [0.84, 4.65, 19.51], [-0.52, 2.93, 19.21], [-3.06, 2.75, 29.31], [-4.34, 4.54, 29.04], [0.8, 8.11, 28.77], [2.09, 6.34, 27.7], [-4.01, 5.9, 27.44], [-3.69, 3.68, 27.17], [0.81, 8.16, 26.1], [1.13, 5.93, 25.83], [-4.97, 5.5, 25.57], [-3.68, 3.73, 24.5], [1.46, 7.3, 24.23], [0.17, 9.1, 23.97], [-4.95, 5.53, 22.87], [1.78, 8.61, 22.67], [0.48, 6.88, 22.33], [0.19, 9.15, 21.33], [-4.3, 4.79, 20.99], [2.39, 7.83, 20.77], [0.53, 6.86, 19.58], [-3.96, 5.98, 19.39], [1.16, 9.6, 19.29], [-1.45, 9.43, 29.31], [3.69, 5.87, 29.04], [2.4, 4.1, 28.77], [-2.73, 7.68, 27.7], [4.02, 7.24, 27.44], [4.34, 5.02, 27.17], [2.42, 4.15, 26.1], [-3.68, 7.27, 25.83], [3.06, 6.83, 25.57], [4.35, 5.07, 24.5], [3.07, 3.29, 24.23], [1.77, 5.09, 23.97], [3.09, 6.85, 22.89], [3.4, 4.6, 22.65], [2.1, 2.88, 22.32], [1.81, 5.14, 21.33], [3.74, 6.1, 20.99], [4.02, 3.83, 20.72], [2.12, 2.95, 19.49], [-2.41, 2.01, 19.47], [2.75, 5.63, 19.25], [0.15, 5.42, 29.31], [-1.13, 7.21, 29.04], [-2.41, 5.44, 28.77], [-1.12, 3.67, 27.7], [-0.8, 8.58, 27.44], [-0.48, 6.36, 27.17], [-2.4, 5.48, 26.1], [-2.08, 3.26, 25.83], [-1.76, 8.17, 25.57], [-0.47, 6.4, 24.5], [-1.75, 4.63, 24.23], [-3.05, 6.43, 23.96], [-1.73, 8.17, 22.86], [-1.43, 5.93, 22.65], [-2.74, 4.23, 22.34], [-3.0, 6.49, 21.27], [-1.06, 7.43, 20.91], [-0.8, 5.19, 20.69], [-2.73, 4.23, 19.72], [-0.71, 8.64, 19.44], [-2.11, 7.03, 19.14]], "largest_force_eV_per_A": 0.06}, "run_times": ["structure search with the learned potential PET-MAD and D3 (129 atoms): 228 s on 16 vCPUs (AMD EPYC).", "r²SCAN+rVV10 relaxation of a slab in our DFT code, 3 runs (45 to 129 atoms): 36 to 1,049 s each on 16 vCPUs (Intel Xeon).", "r²SCAN+rVV10 single point of a slab in our DFT code (129 atoms): 490 s on 60 vCPUs (Intel Xeon).", "r²SCAN+rVV10 single point of a slab in our DFT code, 2 runs (45 to 84 atoms): 44 to 146 s each on 16 vCPUs (Intel Xeon).", "r²SCAN+rVV10 single point of a slab in our DFT code, with no result as it stopped with an error, 2 runs: 544 to 941 s each on 16 vCPUs (AMD EPYC, Intel Xeon)."]}